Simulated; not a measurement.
{"formula": "Sr2Rh4GeSb3", "space_group": "P-4m2", "property": "relaxed structure and formation energy", "method": {"name": "r²SCAN", "program": "dft", "known_error": "On compounds other than oxides and halides in our tests, it missed measured formation enthalpies by 0.06 eV per atom and volumes by 1.6% on average. Its competing phases and elements may have used any of our builds. Put on one zero, their energies agreed within 0.13 meV per atom in nine of ten, but about one magnetic run in fifty ended in another state."}, "notes": ["A learned potential took the relaxation's first steps, and DFT finished it. No distortion of lower symmetry was looked for, except any that an order of spins or orbitals brings, so the crystal may be unstable against one.", "The values with spin–orbit coupling rest on a further run, with no atom moved and the spins started along c. All the others leave it out.", "The hull is built from a list of measured and predicted phases of these elements, in the same method. Most of those were relaxed by a learned potential and then loosely by DFT, which in a few left the potential's cell as it was.", "In our tests the cohesive energies of 22 transition metals missed by 0.4 eV per atom on average, and a compound carries its elements' errors in proportion.", "The states at the Fermi level are averaged over about 0.1 eV.", "A label such as Rh1 counts that element's sites, in the structure's order.", "The formation energy is relative to fcc Sr (ferromagnetic in r²SCAN, unlike the real metal; the moments lower that metal by about 8 meV per Sr atom), fcc Rh, diamond Ge and rhombohedral Sb.", "Our list of phases has no other structure of this formula, so none was compared."], "caution": "Some of these results are doubtful; see the notes after them.", "structure": {"cell": {"a": 4.472, "c": 10.627}, "sites": [["Sr", "2g", 0, 0.5, 0.2568], ["Rh", "1a", 0, 0, 0], ["Rh", "1b", 0.5, 0.5, 0], ["Rh", "2g", 0, 0.5, 0.6194], ["Ge", "1c", 0.5, 0.5, 0.5], ["Sb", "1d", 0, 0, 0.5], ["Sb", "2g", 0, 0.5, 0.8674]], "relaxed_in": "r²SCAN", "before_relaxation": {"source": "a calculated one from the Alexandria database", "space_group": "P-4m2", "cell": {"a": 4.473, "c": 10.816}, "sites": [["Sr", "2g", 0, 0.5, 0.2576], ["Rh", "1a", 0, 0, 0], ["Rh", "1b", 0.5, 0.5, 0], ["Rh", "2g", 0, 0.5, 0.6212], ["Ge", "1c", 0.5, 0.5, 0.5], ["Sb", "1d", 0, 0, 0.5], ["Sb", "2g", 0, 0.5, 0.8663]]}}, "values": {"formation_energy_eV_per_atom": -0.767, "energy_above_hull_meV_per_atom": 34, "cohesive_energy_eV_per_atom": 4.45, "band_gap_eV": 0.0, "states_at_fermi_level_per_eV_per_atom": 0.61, "unenhanced_sommerfeld_coefficient_mJ_per_K2_per_mol_of_atoms": 1.44, "density_g_per_cm3": 8.01, "volume_Å3_per_atom": 21.25, "magnetic_order": "ferromagnetic", "kind_of_order_is_decided_in_this_method": false, "net_moment_μB_per_formula_unit": 0.37, "formation_energy_with_spin_orbit_eV_per_atom": -0.763, "band_gap_with_spin_orbit_eV": 0.0, "states_at_fermi_level_with_spin_orbit_per_eV_per_atom": 0.62, "dimensions_of_bonding": 3, "is_polar": false, "nearest_neighbours_Å": {"Rh–Ge": 2.57, "Rh–Sb": 2.57, "Sr–Ge": 3.42}, "neighbours": {"Sr": "2 Ge at 3.42 Å, 6 Sb (2 at 3.42 and 4 at 3.43 Å) and 8 Rh (4 at 3.42 and 4 at 3.53 Å)", "Rh1 and Rh2": "4 Sb at 2.64 Å, 4 Rh at 3.16 Å and 4 Sr at 3.53 Å", "Rh3": "2 Ge at 2.57 Å, 3 Sb (2 at 2.57 and 1 at 2.64 Å) and 4 Sr at 3.42 Å", "Ge": "4 Rh at 2.57 Å, 4 Sb at 3.16 Å and 4 Sr at 3.42 Å", "Sb1": "4 Rh at 2.57 Å, 4 Ge at 3.16 Å and 4 Sr at 3.42 Å", "Sb2": "5 Rh at 2.64 Å and 4 Sr at 3.43 Å"}, "lowest_mixture_of_other_formulas": [{"formula": "SrRh2Sb2", "space_group": "P4/nmm", "share_of_atoms": 0.75, "formation_energy_eV_per_atom": -0.785, "structure_is_from": "OQMD"}, {"formula": "SrRh2Ge2", "space_group": "I4/mmm", "share_of_atoms": 0.25, "formation_energy_eV_per_atom": -0.85, "structure_is_from": "the Materials Project"}], "energy_above_that_mixture_meV_per_atom": 34}, "notes_on_the_results": {"notes": ["The magnetic order is undecided, since the lowest states are too close to rank with confidence. DFT often gives a metal weak moments that the real one lacks, so this one's may not be real."]}, "run_times": {"relaxation_and_ground_state": ["The learned potential PET-MAD, first guess at the structure, which DFT may not use (10 atoms): 11 s on 4 vCPUs (AMD EPYC).", "r²SCAN single point, 7 runs: from 12 s (10 atoms, 144 k-points, light settings) to 74 s (20 atoms, 72 k-points, spin-polarised, light settings) on 4 vCPUs, summing to 4.2 min.", "r²SCAN single point, 6 runs (spin-polarised): from 20 s (10 atoms, 432 k-points) to 54 s (40 atoms, 64 k-points, light settings) on 16 vCPUs (AMD EPYC), summing to 3.6 min.", "r²SCAN relaxation (10 atoms, 196 k-points, spin-polarised, 5 steps): 20 s on 16 vCPUs (AMD EPYC).", "r²SCAN single point with band energies (10 atoms, 512 k-points, bands at 121 k-points, spin-polarised): 45 s on 16 vCPUs (AMD EPYC).", "r²SCAN single point with density of states (10 atoms, 147 k-points, 1,176-point k-mesh for the density of states, spin-polarised): 24 s on 16 vCPUs (AMD EPYC).", "r²SCAN+SOC single point with density of states (10 atoms, 147 k-points, 1,176-point k-mesh for the density of states): 70 s on 16 vCPUs (AMD EPYC).", "Together these used 2.0 vCPU-hours."]}}